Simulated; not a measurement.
{"formula": "AgAu5Ge", "space_group": "P4/mmm", "property": "optical response and colour of a metal", "method": {"name": "r²SCAN", "program": "dft", "known_error": "In our tests on 21 metals, its reflectance near 633 nm missed the measured one by 4 percentage points in the median, but by 19 to 28 in copper, TiN and AuAl₂, and in an earlier test by 38 in VN."}, "notes": ["The spectrum is that of independent particles, without local fields or spin–orbit coupling. The free electrons' damping isn't calculated, but taken as 0.1 eV. The transitions between bands are smeared by 0.1 eV, and their lifetimes, which would smooth peaks and dips, are left out.", "A reflectance is a flat surface's at normal incidence, and the colour is that of its mirror reflection in daylight. They and ε are means over polarisations. The film is free-standing and has that mean ε, and the sunlight is AM1.5G. The sphere is far smaller than the wavelength, and a value for a range is a mean over photon energy.", "r²SCAN puts the filled d bands of Au too high, so any transitions from them begin too low, in a true metal by some tenths of an eV.", "The lowest plasmon is taken as the first energy at which ε₁ rises through zero with an ε₂ under 2, or under 5 if that zero is sharp."], "structure": {"cell": {"a": 4.286, "c": 6.946}, "sites": [["Ag", "1a", 0, 0, 0], ["Au", "1c", 0.5, 0.5, 0], ["Au", "4i", 0, 0.5, 0.281], ["Ge", "1d", 0.5, 0.5, 0.5]], "relaxed_in": "r²SCAN", "starting_structure": "a calculated one from the Alexandria database"}, "values": {"unscreened_plasma_energy_of_free_electrons_eV": 7.5, "least_unscreened_plasma_energy_over_polarisations_eV": 7.34, "polarisation_of_plasmon_and_onset": "none, as they are those of the mean ε", "lowest_plasmon_eV": null, "interband_onset_eV": null, "reflectance_percent": {"450 nm": 57, "550 nm": 70, "633 nm": 76, "650 nm": 77}, "permittivity_at_633_nm": {"ε1": -16, "ε2": 12}, "interband_ε2": {"0.5 eV": 45, "0.75 eV": 27, "1 eV": 22, "1.25 eV": 19, "1.5 eV": 18, "2 eV": 11, "3 eV": 7.5, "5 eV": 4.5}, "plasmonic_quality_−ε1/ε2_at_633_nm": 1.3, "colour_CIELAB": {"L*": 87, "a*": 2, "b*": 11, "C*": 11}, "sunlight_absorbed_by_an_opaque_piece_percent": 25, "daylight_through_a_10_nm_film_percent": 35, "width_of_hyperbolic_range_eV": 0.0, "absorption_of_a_small_sphere_in_water_um2_per_um3": {"400 to 700 nm": 23, "700 to 1350 nm": 3.2}, "mean_interband_ε2_from_800_to_2500_nm": 24}, "ground_state": {"method": "r²SCAN", "program": "dft", "energy_above_hull_meV_per_atom": 55, "magnetic_order": "none"}, "notes_on_the_results": {"notes": ["The free electrons' plasma energy is 7.50 eV (7.6 across c and 7.3 along c). The mean ε₁ first rises through zero at 5.49 eV, but with an ε₂ of 4.5 that is too damped to count as a plasmon. With such a loss a zero counts only if its width is under a fifth of its energy, and this one's width is more than that energy. The mean ε has no plasmon up to 23 eV.", "The mean ε₂ of the transitions between bands is already over 1 at 0.3 eV, the lowest energy that is looked at, so no onset is given.", "The absorption of a small sphere of it in water has no strong, clear peak between 0.5 and 5 eV, but rises to 84 μm² per μm³ by 5 eV. The sphere's plasmon needs ε₁ near −3.5 and a small ε₂.", "From 6.04 eV to 6.49 eV, ε₁ is negative for one polarisation and positive for another. But to count as hyperbolic it has to be larger in size than ε₂ in both, and no such range is 0.05 eV wide. Within that stretch it comes nearest at 6.21 eV, where ε is −0.23 + 4.8i across c and 0.22 + 4.6i along c."]}, "run_times": {"this_property": ["r²SCAN single point with independent-particle optics (7 atoms, 490 k-points, 245-point k-mesh for the optics, 104 bands, k·p interpolation between the k-points): 44 s on 4 vCPUs (AMD EPYC)."]}}